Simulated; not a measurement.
{"formula": "TeO3", "space_group": "R-3c", "property": "point defect", "of": {"defect": "interstitial Li"}, "method": {"name": "r²SCAN supercell at one k-point, searched from several starting structures in PBEsol, corrected for its size, and set against HSE06's band edges", "program": "VASP 6.6.1, with our DFT code for the band edges and the permittivity, and pydefect 0.10.1 for the correction", "known_error": "This sort of defect wasn't checked systematically, but donors' levels deeper than 0.1 eV were 0.4 eV from measured ones on average, and anion vacancies' 0.6 eV; formation energies were 0.5 eV off for Schottky and Frenkel pairs, nearly all in halides, and a like calculation of neutral oxygen vacancies was 0.8 eV off."}, "notes": ["Charges from +1 to −1 were calculated, in a supercell of 64 atoms whose images lie 9.9 Å apart. There, at one mean-value k-point, away from Γ, VASP relaxed five defect structures with PBEsol, and then, with r²SCAN, the best at each charge that the defect held. A relaxation stops, often at its first step in the second functional, once it is predicted to gain under 4 meV more in the first or 8 meV in the second, and that gain is counted. One that runs out of steps may have up to 50 meV left. The size correction (after Kumagai and Oba) uses a static permittivity of 11.6 to 14.7 by axis.", "The remaining notes are on the crystal's structure and ground state.", "The gap in r²SCAN is typically 20 to 30% too narrow, by our tests."], "caution": "Some of these results are doubtful; see the notes after them.", "values": {"host_band_gap_eV": 2.93, "stable_charges": [1, 0], "transition_levels": [{"charges": "+1/0", "above_valence_band_eV": 2.88, "below_conduction_band_eV": 0.05, "kind": "shallow donor"}], "formation_energy_with_fermi_level_at_valence_band_top_eV": {"+1": -2.36, "0": 0.53}, "formation_energy_with_fermi_level_in_mid_gap_eV": -0.89, "growth_for_these_energies": {"chemical_potentials_from_elements_at_0_K_eV": {"Li": -3.79}, "in_equilibrium_with": ["solid Te₂O₅ from the Materials Project", "solid Li₂TeO₄ from the Materials Project"]}}, "structure": {"cell": {"a": 4.945, "c": 13.079}, "sites": [["Te", "6b", 0, 0, 0], ["O", "18e", 0.3644, 0, 0.25]], "relaxed_in": "r²SCAN", "starting_structure": "a measured one from the Crystallography Open Database"}, "ground_state": {"method": "r²SCAN", "program": "our DFT code", "energy_above_hull_meV_per_atom": 0, "magnetic_order": "none"}, "notes_on_the_results": {"notes": ["Aligned by the mean electrostatic potential, HSE06's valence-band top lies 0.90 eV below r²SCAN's, and its conduction-band bottom 0.14 eV above r²SCAN's, whose gap is 1.90 eV with the supercell's settings. These values leave out spin–orbit coupling, which hardly changes the ground state's gap. Unless it is said below, a deep level stays put while those edges move, so its depth changes by that edge's shift.", "The level (+1/0) is shallow: no deeper state of its electron was found by a search that began in PBEsol, and a hydrogen-like model with a calculated band mass of 0.53 free-electron masses binds it by roughly 0.045 eV.", "At a charge of +1, it has 6 O at 1.91 to 2.20 Å.", "By these energies the crystal can't form from O₂ at 1000 K and 1 bar (−1.10 eV for O), so the growth that needs the least of that gas is taken, whether or not it is the best. From its element at 0 K, whatever else that would form, it costs 3.79 eV less.", "With the Fermi level less than 2.36 eV above the valence-band top its energy is below zero, so it would form until it had pushed the Fermi level back.", "Only the nearest neighbours are listed, so longer bonds may be left out. HSE06 often makes so wide a gap too narrow, by a few tenths of an eV or, in the widest, by over 2 eV, so levels may lie further from one edge or both than is given, and one just inside the true gap may be missed. The edges' error also passes into the formation energies of charged states, and of those with a shallow or localised carrier."]}, "run_times": {"this_property": ["Our DFT code, r²SCAN single point (8 atoms, 100 k-points): 5 s on 4 vCPUs (AMD EPYC).", "Our DFT code, HSE06 single point with band energies (8 atoms, 100 k-points, bands at 2 k-points): 22 s on 16 vCPUs (AMD EPYC).", "Our DFT code, r²SCAN single point with band energies (8 atoms, 6×6×6 k-mesh, bands at 4 k-points): 5 s on 4 vCPUs (AMD EPYC).", "Our DFT code, r²SCAN DFPT Γ-point phonons, permittivity and Born charges with their ground state (8 atoms, 196 k-points, 196-point k-mesh for the density and further k-points of its own for the field's response): 22 s on 16 vCPUs (AMD EPYC).", "pydefect, finite-size charge corrections, 5 runs: 2 to 3 s each on 4 vCPUs (AMD EPYC), summing to 13 s.", "Its runs, timed or not, include those on the perfect crystal, and any on an element, but not those behind its hull of competing phases."]}}